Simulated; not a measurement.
{"formula": "Sr2GdBiO6", "space_group": "P2_1/c", "property": "magnetic ground state among collinear orders", "method": {"name": "r²SCAN", "program": "dft", "known_error": "On compounds whose moments are Gd's in our tests, it told rightly whether a magnet has a net moment or is an antiferromagnet in 74 of 88, and gave a net moment to 14 of the 68 antiferromagnets. Its competing phases and elements may have used any of our builds. Put on one zero, their energies agreed within 0.13 meV per atom in nine of ten, but about one magnetic run in fifty ended in another state."}, "notes": ["The moments are spins alone, and a site's is that within a sphere whose radius is about 0.4 of its atom's shortest bond.", "The values with spin–orbit coupling rest on a further run, with no atom moved and the spins started along c. All the others leave it out.", "The gap in r²SCAN is typically 20 to 30% too narrow, by our tests."], "caution": "Some of these results are doubtful; see the notes after them.", "values": {"magnetic_order": "antiferromagnetic", "kind_of_order_is_decided_in_this_method": false, "net_moment_μB_per_formula_unit": 0.0, "site_moments_μB": {"Gd": [6.83, -6.83]}, "with_spin_orbit": {"sizes_of_spin_moments_μB": {"Gd": 6.81}}, "without_it_on_the_same_k_points": {"sizes_of_spin_moments_μB": {"Gd": 6.83}}, "list_of_orders": [{"order": "spins opposed in none of the Gd–Gd pairs at 5.92 Å, half at 5.98 Å and all at 6.05 Å", "energy_meV_per_magnetic_atom": -0.2}, {"order": "spins opposed in all of the Gd–Gd pairs at 5.92 Å, half at 5.98 Å and all at 6.05 Å", "energy_meV_per_magnetic_atom": -0.2}, {"order": "the ground state's order (spins opposed in none of the Gd–Gd pairs at 5.92 Å, all at 5.98 Å and none at 6.05 Å)", "energy_meV_per_magnetic_atom": -0.2}, {"order": "spins opposed in all of the Gd–Gd pairs at 5.92 Å, half at 5.98 Å and none at 6.05 Å", "energy_meV_per_magnetic_atom": -0.2}, {"order": "parallel spins", "energy_meV_per_magnetic_atom": 0}]}, "structure": {"cell": {"a": 5.918, "b": 6.054, "c": 10.292, "beta": 124.91}, "sites": [["Sr", "4e", 0.2618, 0.0451, 0.7499], ["Gd", "2a", 0, 0, 0], ["Bi", "2d", 0.5, 0, 0.5], ["O", "4e", 0.1653, 0.0348, 0.2606], ["O", "4e", 0.2637, 0.6969, 0.0489], ["O", "4e", 0.3596, 0.2155, 0.0526]], "relaxed_in": "r²SCAN", "starting_structure": "a calculated one from the Materials Project"}, "ground_state": {"method": "r²SCAN", "program": "dft", "energy_above_hull_meV_per_atom": 0}, "notes_on_the_results": {"notes": ["By their coarse meshes of k-points, the list's energies can be several meV off.", "The lowest orders that were compared lie within 1 meV per magnetic atom of each other, so in this method the crystal would order only below about 10 K, if at all, unless other pairs of spins couple more strongly.", "Learned potentials relaxed some other structures of this formula and put them higher, and DFT didn't calculate them, so one may still be lower.", "The magnetic order is undecided, since the lowest states are too close to rank with confidence. One of them has a net moment of 7.0 μB per formula unit, and the values are for another. Spins are parallel out to 5.92 Å, and opposed in all of the Gd–Gd pairs at 5.98 Å and in none at 6.05 Å. The spins form alternating (001) layers, 4.2 Å apart.", "This is the lowest state found from eight collinear starts. The list's distances and energies, per Gd, are from rougher runs with fewer k-points, on the structure relaxed from parallel spins. With the full k-points, and relaxed only where that promised a gain, this state lies 0.2 meV per Gd below parallel spins. Relaxing this order promised next to no gain, so its structure is the one to which the parallel start relaxed. The gap depends on the order: in r²SCAN and on the same k-points, another state, with a net moment of 7.0 μB per formula unit, has a gap that is 0.12 eV narrower. In the rougher runs, an opposed order at −0.2 meV per Gd has a gap in r²SCAN that is 0.19 eV wider than parallel spins'. The list leaves out further states, from −0.1 up."]}}